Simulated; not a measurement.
{"formula": "VCo6Si", "space_group": "P4/mmm", "property": "optical response and colour of a metal", "method": {"name": "r²SCAN", "program": "dft", "known_error": "In our tests on 21 metals, its reflectance near 633 nm missed the measured one by 4 percentage points in the median, but by 19 to 28 in copper, TiN and AuAl₂, and in an earlier test by 38 in VN."}, "notes": ["The spectrum is that of independent particles, without local fields or spin–orbit coupling. The free electrons' damping isn't calculated, but taken as 0.1 eV. The transitions between bands are smeared by 0.1 eV, and their lifetimes, which would smooth peaks and dips, are left out.", "A reflectance is a flat surface's at normal incidence, and the colour is that of its mirror reflection in daylight. They and ε are means over polarisations. The film is free-standing and has that mean ε, and the sunlight is AM1.5G. The sphere is far smaller than the wavelength, and a value for a range is a mean over photon energy.", "These are the figures of the magnetic order that is given, and can change much with that order. The plasma energy and colour can be far off if the moments are false.", "The lowest plasmon is taken as the first energy at which ε₁ rises through zero with an ε₂ under 2, or under 5 if that zero is sharp. The strongest peak of energy loss can lie far higher. Over 8 eV ε₁ often grazes zero, so the plasmon can be many eV wide, and another zero could have counted. Its energy hasn't been tested against measurement.", "The remaining notes are on the crystal's structure and ground state.", "r²SCAN puts the magnetic metals Cr, Fe and Co too low in energy beside many of their compounds, so one that has been made can seem unstable, most of all where that element is among its competing phases.", "r²SCAN can give a metal moments that are too large, or that the real one lacks, and can choose the wrong order."], "structure": {"cell": {"a": 4.942, "c": 3.557}, "sites": [["V", "1a", 0, 0, 0], ["Co", "2f", 0, 0.5, 0], ["Co", "4k", 0.2517, 0.2517, 0.5], ["Si", "1c", 0.5, 0.5, 0]], "relaxed_in": "r²SCAN", "starting_structure": "a calculated one from the Alexandria database"}, "values": {"unscreened_plasma_energy_of_free_electrons_eV": 3.88, "least_unscreened_plasma_energy_over_polarisations_eV": 3.59, "polarisation_of_plasmon_and_onset": "along c", "lowest_plasmon_eV": 17.24, "interband_onset_eV": null, "reflectance_percent": {"450 nm": 58, "550 nm": 65, "633 nm": 65, "650 nm": 66}, "permittivity_at_633_nm": {"ε1": -6.3, "ε2": 34}, "interband_ε2": {"0.5 eV": 59, "0.75 eV": 46, "1 eV": 44, "1.25 eV": 45, "1.5 eV": 46, "2 eV": 33, "3 eV": 20, "5 eV": 7.3}, "plasmonic_quality_−ε1/ε2_at_633_nm": 0.19, "colour_CIELAB": {"L*": 84, "a*": -2, "b*": 5, "C*": 5}, "sunlight_absorbed_by_an_opaque_piece_percent": 36, "daylight_through_a_10_nm_film_percent": 14, "width_of_hyperbolic_range_eV": 0.0, "absorption_of_a_small_sphere_in_water_um2_per_um3": {"400 to 700 nm": 11, "700 to 1350 nm": 3.0}, "mean_interband_ε2_from_800_to_2500_nm": 47}, "ground_state": {"method": "r²SCAN", "program": "dft", "energy_above_hull_meV_per_atom": 148, "magnetic_order": "ferrimagnetic"}, "notes_on_the_results": {"notes": ["The free electrons' plasma energy is 3.88 eV (3.6 across c and 4.4 along c). The plasmon is given for light polarised along c, where the crystal conducts best. That polarisation's ε₁ first rises through zero at 0.72 eV, but with an ε₂ of 50 that is too damped to count as a plasmon. The lowest zero that is sharp, or has little loss, is the plasmon at 17.24 eV.", "For light polarised along c, the ε₂ of the transitions between bands is already over 1 at 0.3 eV, the lowest energy that is looked at, so no onset is given. A clear window, in which it stays under 1 just above the plasmon, is looked for only where the plasmon lies under 5 eV.", "At 633 nm, depending on the polarisation, it reflects 66% across c and 62% along c, a contrast of 4 points.", "The absorption of a small sphere of it in water has no strong, clear peak between 0.5 and 5 eV, but rises to 73 μm² per μm³ by 5 eV. The sphere's plasmon needs ε₁ near −3.5 and a small ε₂.", "From 1.15 eV to 1.72 eV, ε₁ is negative for one polarisation and positive for another, and that is the widest of several such stretches. But to count as hyperbolic it has to be larger in size than ε₂ in both, and no such range is 0.05 eV wide. Within that stretch it comes nearest at 1.59 eV, where ε is 6.5 + 49i across c and −5.6 + 41i along c."]}, "run_times": {"this_property": ["r²SCAN single point with independent-particle optics (8 atoms, 980 k-points, 490-point k-mesh for the optics, 129 bands, k·p interpolation between the k-points, spin-polarised): 2.4 min on 4 vCPUs (AMD EPYC)."]}}